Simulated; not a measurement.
{"series": "Mo adatoms on Ta(110), under strain", "what_changes": "the biaxial strain", "about": "These values are gathered from the members' own records, and the series may have further members that aren't given here. A pair of members is compared in the methods that have both. The methods disagree on it if two put it in opposite orders, each by more than any stated margin, and it's otherwise too close to tell if one is within that margin. Signs are counted likewise. A percentage is null where the mean size is within the margin. Agreement between methods doesn't show that they're right.", "quantities": [{"quantity": "barrier for hopping, in the easiest direction, in eV", "methods_and_checks": [{"for": ["3% of biaxial compression", "1.5% of biaxial compression", "1.5% of biaxial tension", "3% of biaxial tension"], "about": "Plane-wave PAW in the DFT code. Sites and paths were searched on a learned potential that was corrected to each member's first method, and were converged in every semilocal one, while any hybrid's values are single points. A barrier for hopping is the highest saddle on the lowest route that was found from the adatom's lowest site to a copy of it, less that site's energy. On flat faces, mostly of metals, r²SCAN+rVV10's barriers have a median error of 26% against 87 measurements, which misses our mark of 20%. No strained, capped, alloyed or partly covered metal was among them."}, {"for": ["no strain"], "about": "Plane-wave PAW in the DFT code. Sites and paths were searched on a learned potential that was corrected to each member's first method, and were converged in every semilocal one, while any hybrid's values are single points. A barrier for hopping is the highest saddle on the lowest route that was found from the adatom's lowest site to a copy of it, less that site's energy. On flat faces, mostly of metals, r²SCAN+rVV10's barriers have a median error of 26% against 87 measurements, which misses our mark of 20%."}], "members": [{"member": "3% of biaxial compression", "r²SCAN+rVV10": 0.571, "PBEsol": 0.582, "RPBE": 0.559}, {"member": "1.5% of biaxial compression", "r²SCAN+rVV10": 0.573, "PBEsol": 0.576, "RPBE": 0.567}, {"member": "no strain", "r²SCAN+rVV10": 0.618, "PBEsol": 0.62, "RPBE": 0.611}, {"member": "1.5% of biaxial tension", "r²SCAN+rVV10": 0.68, "PBEsol": 0.692, "RPBE": 0.666}, {"member": "3% of biaxial tension", "note": "Its own record lists a doubt.", "r²SCAN+rVV10": 0.754, "PBEsol": 0.763, "RPBE": 0.708}], "agreement": {"margin": 0.02, "all methods": {"on_each_member's_sign": {"agree": 5, "disagree": 0}, "on_each_pair's_order": {"agree": 9, "disagree": 0, "too_close_to_tell": 1}}, "PBEsol against r²SCAN+rVV10": {"on_each_member's_sign": {"agree": 5, "disagree": 0}, "on_each_pair's_order": {"agree": 9, "disagree": 0, "too_close_to_tell": 1}, "mean_difference": 0.0074, "mean_absolute_difference_as_percent_of_the_mean_size": 1.2, "mean_absolute_difference_in_changes_between_members_as_percent_of_their_mean_size": 5.9}, "RPBE against r²SCAN+rVV10": {"on_each_member's_sign": {"agree": 5, "disagree": 0}, "on_each_pair's_order": {"agree": 9, "disagree": 0, "too_close_to_tell": 1}, "mean_difference": -0.017, "mean_absolute_difference_as_percent_of_the_mean_size": 2.7, "mean_absolute_difference_in_changes_between_members_as_percent_of_their_mean_size": 18.4}}}, {"quantity": "adsorption energy, in eV", "methods_and_checks": ["Plane-wave PAW in the DFT code. Sites and paths were searched on a learned potential that was corrected to each member's first method, and were converged in every semilocal one, while any hybrid's values are single points. An adsorption energy is from the clean slab and the free atom, and is negative where the atom binds. Against 26 measured adsorption energies of metal atoms, nearly all on metals, r²SCAN+rVV10's median error is 26% (0.53 eV; always guessing the measured median gives 15%), and it binds too strongly in 21. That misses our mark of 10%."], "members": [{"member": "3% of biaxial compression", "r²SCAN+rVV10": -4.819, "PBEsol": -5.76, "RPBE": -4.673}, {"member": "1.5% of biaxial compression", "r²SCAN+rVV10": -4.88, "PBEsol": -5.832, "RPBE": -4.712}, {"member": "no strain", "r²SCAN+rVV10": -4.874, "PBEsol": -5.882, "RPBE": -4.724}, {"member": "1.5% of biaxial tension", "r²SCAN+rVV10": -4.891, "PBEsol": -5.926, "RPBE": -4.745}, {"member": "3% of biaxial tension", "note": "Its own record lists a doubt.", "r²SCAN+rVV10": -4.94, "PBEsol": -5.941, "RPBE": -4.762}], "agreement": {"margin": 0.02, "all methods": {"on_each_member's_sign": {"agree": 5, "disagree": 0}, "on_each_pair's_order": {"agree": 6, "disagree": 0, "too_close_to_tell": 4}}, "PBEsol against r²SCAN+rVV10": {"on_each_member's_sign": {"agree": 5, "disagree": 0}, "on_each_pair's_order": {"agree": 6, "disagree": 0, "too_close_to_tell": 4}, "mean_difference": -0.987, "mean_absolute_difference_as_percent_of_the_mean_size": 20.2, "mean_absolute_difference_in_changes_between_members_as_percent_of_their_mean_size": 94.2}, "RPBE against r²SCAN+rVV10": {"on_each_member's_sign": {"agree": 5, "disagree": 0}, "on_each_pair's_order": {"agree": 6, "disagree": 0, "too_close_to_tell": 4}, "mean_difference": 0.158, "mean_absolute_difference_as_percent_of_the_mean_size": 3.2, "mean_absolute_difference_in_changes_between_members_as_percent_of_their_mean_size": 33.2}}}]}